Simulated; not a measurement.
{"formula": "Y2Si2O7", "space_group": "P2_1/m", "property": "surface energy and band edges", "of": {"face": "(1 0 3)", "termination": "Si (out of SiO2), with half a plane of Y2O3 at 0.24 Å, 2 O (out of SiO2) at 0.43 Å and SiO2 at 1.87 Å beneath it as cut"}, "method": {"name": "r²SCAN on a slab, with HSE06 for the band edges that are marked so", "program": "dft", "known_error": "In our tests on ten faces, ionisation energies were on average 0.4 eV off in HSE06 and 0.8 in r²SCAN, and up to 1.1 and 1.7 too low (MgO), and seven faces' affinities 0.3 and 0.4 eV off on average, and up to 0.9 and 1.2; the surface energy is untested."}, "notes": ["The band edges are the crystal's own, and leave out the face's states in the gap.", "The cut isn't flat, but goes round some atoms.", "The cut breaks 10.5 Y–O (2.26 to 2.46 Å) and 3.9 Si–O (1.67 to 1.68 Å) bonds per nm², for the two new faces together.", "The slab is bare and stoichiometric. A learned potential (PET-OMat) chose its cut and starting positions, from which r²SCAN relaxed it, with its middle held. A reconstruction may have been missed.", "The remaining notes are on the crystal's structure and ground state.", "A real form can lie above another if it is made at high pressure or temperature. DFT can also misrank two forms, as r²SCAN puts rutile above anatase, and hcp Co above bcc.", "The gap in r²SCAN is typically 20 to 30% too narrow, by our tests."], "caution": "Some of these results are doubtful; see the notes after them.", "values": {"surface_energy_J_per_m2": 1.44, "ionisation_energy_eV": 6.09, "electron_affinity_eV": 0.09, "ionisation_energy_hse06_eV": 6.85, "electron_affinity_hse06_eV": -0.23, "gap_at_face_eV": 2.93, "filled_surface_states_above_valence_top_eV": 1.02, "empty_surface_states_below_conduction_bottom_eV": 2.05, "tensile_surface_stress_averaged_over_directions_N_per_m": 0.8, "outer_atoms_move_out_from_slab_middle_A": {"Si": -0.37}}, "structure": {"cell": {"a": 5.039, "b": 8.074, "c": 7.342, "beta": 108.82}, "sites": [["Y", "4f", 0.2296, 0.0079, 0.2521], ["Si", "2e", 0.1532, 0.25, 0.5732], ["Si", "2e", 0.7131, 0.25, 0.1326], ["O", "2e", 0.4279, 0.25, 0.1856], ["O", "2e", 0.9288, 0.25, 0.6872], ["O", "2e", 0.9897, 0.25, 0.3354], ["O", "4f", 0.2173, 0.5847, 0.9663], ["O", "4f", 0.3305, 0.0805, 0.5934]], "relaxed_in": "r²SCAN", "starting_structure": "a calculated one from the Materials Project", "slab": {"atoms": 198, "thickness_A": 16.7, "surface_cell": {"a": 8.07, "b": 18.81, "gamma": 90.0}}}, "ground_state": {"method": "r²SCAN", "program": "dft", "energy_above_hull_meV_per_atom": 6, "magnetic_order": "none"}, "notes_on_the_results": {"notes": ["The face's states suggest that broken Si–O bonds are left dangling, and a face that rebonds can have a far lower energy and other band edges.", "Another cut of this face gives 1.37 J/m².", "The remaining notes are on the crystal's structure and ground state.", "The crystal lies 6 meV per atom above another structure of this formula, a measured one (COD 2013549) in space group C2/m."]}, "run_times": {"this_property": ["The learned potential PET-OMat, first guess at the structure, which DFT may not use (22 atoms): 11 s on 4 vCPUs (AMD EPYC).", "The learned potential PET-OMat, screening and relaxations of candidate slabs, 4 runs: from 8 s (at most 128 atoms) to 10 min (at most 128 atoms, 14 faces) on 16 vCPUs, summing to 17 min.", "r²SCAN relaxation in a fixed cell, 8 runs (cell with vacuum): from 24 s (44 atoms, 8 k-points, 6 steps) to 1.8 min (198 atoms, 2 k-points, 7 steps) on 16 vCPUs (AMD EPYC), summing to 6.7 min.", "r²SCAN single point, 11 runs (cell with vacuum): from 10 s (44 atoms, 6 k-points) to 1.7 min (198 atoms, 6 k-points) on 16 vCPUs (AMD EPYC), summing to 7.1 min.", "r²SCAN single point, 4 runs: from 13 s (22 atoms, 40 k-points) to 24 s (44 atoms, 6 k-points, cell with vacuum) on 4 vCPUs (AMD EPYC), summing to 66 s.", "r²SCAN single point with band energies, 4 runs (cell with vacuum): from 36 s (66 atoms, 12 k-points, bands at 22 k-points) to 3.6 min (198 atoms, 6 k-points, bands at 10 k-points) on 16 vCPUs (AMD EPYC), summing to 8.0 min.", "r²SCAN single point with band energies, 2 runs (22 atoms, bands at 1 k-point): 8 s (36 k-points) and 12 s (24 k-points) on 4 vCPUs (AMD EPYC).", "HSE06 single point with band energies (22 atoms, 24 k-points, bands at 1 k-point): 21 s on 16 vCPUs (AMD EPYC).", "HSE06 single point, 2 runs (44 atoms, 6 k-points, cell with vacuum): 3.8 to 10 min each on 16 vCPUs (AMD EPYC).", "HSE06 single point, 2 runs (132 atoms, 2 k-points, cell with vacuum): 32 to 36 min each on 32 vCPUs (Intel Xeon).", "Together these used 51 vCPU-hours.", "These runs were for 4 cuts of its faces together."]}}